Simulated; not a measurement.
{"formula": "TiVC", "space_group": "P3m1", "property": "relaxed structure and formation energy", "method": {"name": "r²SCAN", "program": "dft", "known_error": "On magnetic metals in our tests, it missed measured formation enthalpies by 0.08 eV per atom and volumes by 2% on average. Its competing phases and elements may have used any of our builds. Put on one zero, their energies agreed within 0.13 meV per atom in nine of ten, but about one magnetic run in fifty ended in another state."}, "notes": ["A learned potential took the relaxation's first steps, and DFT finished it. No distortion of lower symmetry was looked for, except any that an order of spins or orbitals brings, so the crystal may be unstable against one.", "The hull is built from a list of measured and predicted phases of these elements, in the same method. Most of those were relaxed by a learned potential and then loosely by DFT, which in a few left the potential's cell as it was.", "In our tests the cohesive energies of 22 transition metals missed by 0.4 eV per atom on average, and a compound carries its elements' errors in proportion.", "The states at the Fermi level are averaged over about 0.1 eV.", "The formation energy is relative to ω-Ti (lower in r²SCAN than its usual form), bcc V and graphite.", "Our list of phases has no other structure of this formula, so none was compared."], "caution": "Some of these results are doubtful; see the notes after them.", "values": {"formation_energy_eV_per_atom": -0.6, "energy_above_hull_meV_per_atom": 97, "cohesive_energy_eV_per_atom": 6.26, "band_gap_eV": 0.0, "states_at_fermi_level_per_eV_per_atom": 0.62, "unenhanced_sommerfeld_coefficient_mJ_per_K2_per_mol_of_atoms": 1.46, "density_g_per_cm3": 5.17, "volume_Å3_per_atom": 11.88, "magnetic_order": "ferromagnetic", "kind_of_order_is_decided_in_this_method": true, "net_moment_μB_per_formula_unit": 0.67, "dimensions_of_bonding": 3, "is_polar": true, "nearest_neighbours_Å": {"V–C": 2.03, "Ti–C": 2.11}, "neighbours": {"Ti": "3 C at 2.11 Å, 6 V (3 at 2.89 and 3 at 2.92 Å) and 6 Ti at 2.96 Å", "V": "3 C at 2.03 Å, 6 Ti (3 at 2.89 and 3 at 2.92 Å) and 6 V at 2.96 Å", "C": "3 V at 2.03 Å and 3 Ti at 2.11 Å [CV₃Ti₃ octahedron]"}, "lowest_mixture_of_other_formulas": [{"formula": "Ti6C5", "space_group": "C2/m", "share_of_atoms": 0.611, "formation_energy_eV_per_atom": -0.984, "structure_is_from": "Alexandria"}, {"formula": "V", "share_of_atoms": 0.222}, {"formula": "V2C", "space_group": "Pnma", "share_of_atoms": 0.167, "formation_energy_eV_per_atom": -0.572, "structure_is_by_analogy": true}], "energy_above_that_mixture_meV_per_atom": 97}, "structure": {"cell": {"a": 2.958, "c": 4.703}, "sites": [["Ti", "1a", 0, 0, 0], ["V", "1b", "1/3", "2/3", 0.4965], ["C", "1c", "2/3", "1/3", 0.2646]], "relaxed_in": "r²SCAN", "before_relaxation": {"source": "a calculated one from the Alexandria database", "space_group": "P3m1", "cell": {"a": 2.965, "c": 4.716}, "sites": [["Ti", "1a", 0, 0, 0], ["V", "1b", "1/3", "2/3", 0.4991], ["C", "1c", "2/3", "1/3", 0.2659]]}}, "notes_on_the_results": {"notes": ["Through its 3 C, Ti shares edges with 3 V, and corners with 6 Ti (Ti–C–Ti 89°) and 3 V. Through its 3 C, V shares edges with 3 Ti, and corners with 3 Ti and 6 V (V–C–V 94°).", "The V₂C in the mixture lies 9 meV per atom below a measured form, which is in space group Pbcn (COD 1533881).", "DFT often gives a metal weak moments that the real one lacks, so this one's may not be real."]}, "run_times": {"relaxation_and_ground_state": ["The learned potential PET-OMat, first guess at the structure, which DFT may not use (3 atoms): 9 s on 4 vCPUs (AMD EPYC).", "r²SCAN single point, 7 runs: from 6 s (3 atoms, 320 k-points, spin-polarised) to 12 s (6 atoms, 845 k-points, spin-polarised, light settings) on 4 vCPUs (AMD EPYC), summing to 59 s.", "r²SCAN single point, 4 runs (spin-polarised): from 6 s (6 atoms, 864 k-points, light settings) to 39 s (12 atoms, 432 k-points, light settings) on 16 vCPUs (AMD EPYC), summing to 69 s.", "r²SCAN relaxation (3 atoms, 1,352 k-points, spin-polarised, 6 steps): 21 s on 4 vCPUs (AMD EPYC).", "r²SCAN relaxation, 2 runs (spin-polarised, 5 steps): 20 s (3 atoms, 6,776 k-points) and 21 s (6 atoms, 3,388 k-points) on 16 vCPUs (AMD EPYC).", "r²SCAN single point with band energies (3 atoms, 6,776 k-points, bands at 666 k-points, spin-polarised): 15 s on 16 vCPUs (AMD EPYC).", "Together these used 39 vCPU-minutes."]}}